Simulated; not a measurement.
{"formula": "Sr3LaFe2O8", "space_group": "Amm2", "property": "band gap", "method": {"name": "HSE06, without phonons or spin–orbit coupling", "program": "dft", "known_error": "In our tests on 44 magnetic insulators of 3d metals, HSE06 missed the measured gap, mostly an edge of absorption, by 0.7 eV on average, and was usually too wide."}, "notes": ["Whether the gap is direct is judged in the zone of the magnetic cell, which is twice as large as the crystal's primitive cell and folds its bands.", "HSE06 can hold up moments and open a false gap in a compound that is really a metal, as many with one d electron or a mixed valence are.", "The remaining notes are on the crystal's structure and ground state.", "r²SCAN+U can choose the wrong magnetic order, or give one to a crystal that really has none."], "structure": {"cell": {"a": 5.427, "b": 5.42, "c": 12.744}, "sites": [["Sr", "2a", 0, 0, 0], ["Sr", "2a", 0, 0, 0.2885], ["Sr", "2b", 0.5, 0, 0.4994], ["La", "2b", 0.5, 0, 0.7872], ["Fe", "2a", 0, 0, 0.6397], ["Fe", "2b", 0.5, 0, 0.145], ["O", "2a", 0, 0, 0.4856], ["O", "2a", 0, 0, 0.8031], ["O", "2b", 0.5, 0, 0.3087], ["O", "2b", 0.5, 0, 0.9682], ["O", "8f", 0.257, 0.247, 0.1451]], "relaxed_in": "r²SCAN+U (U = 2.5 eV on Fe)", "starting_structure": "a guess, made by putting other elements into another crystal's structure, and relaxing or resizing it with learned potentials"}, "values": {"band_gap_eV": 0.97, "gap_type": "indirect", "least_direct_gap_eV": 1.15, "sizes_of_the_largest_moments_within_atomic_spheres_μB": {"Fe": 3.86, "O": 0.17}}, "ground_state": {"method": "r²SCAN+U", "program": "dft", "energy_above_hull_meV_per_atom": 7, "band_gap_eV": 0.19, "magnetic_order": "antiferromagnetic"}, "run_times": {"this_property": ["HSE06 single point with band energies, 3 runs (28 atoms, 18 k-points, spin-polarised): from 75 s (bands at 4 k-points) to 1.8 min (bands at 8 k-points) on 16 vCPUs (AMD EPYC), summing to 4.8 min.", "PBEsol+U single point, 2 runs (28 atoms, 8 k-points, spin-polarised): 12 to 17 s each on 4 vCPUs (AMD EPYC).", "PBEsol+U search for the lowest filling of the orbitals (28 atoms, 8 k-points, spin-polarised, light settings): 19 s on 4 vCPUs (AMD EPYC).", "Together these used 79 vCPU-minutes."]}}